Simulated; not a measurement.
{"subject": "A step of wet etching: the Si–P bond of SiF₃–PH₂, attacked in water by OH⁻, with 3 further water molecules", "context": "The cluster is a free molecule that stands for one site of phosphorus-doped silicon, with no lattice to hold it. The etchant is met in TMAH, KOH and ammonia baths. Clusters and etchants are crossed systematically, so this needn't be a workable etch, and one step's rate isn't a film's etch rate.", "cluster_smiles": "F[Si:1](F)(F)[PH2:2]", "etchant_smiles": "[OH-:3]", "numbered_atoms": "1 is the centre, 2 leaves it, and 3 or an atom like it attacks. Protons on N, O, S and halogens are free to move, so the names are of the starting forms.", "total_charge": -1, "method": {"search": "A learned potential (OrbMol-v2), with a correction for the solvent that we fitted to DFT, searched at random for the complexes, intermediates and saddles, with protons passing directly or by way of the other molecules. It kept only paths on which the named etchant breaks the named bond, though a water may bind the centre too, and which leave the cluster's other bonds whole. So an attack by another of the molecules, on another bond or on a capping group may be faster. Most of that search ran on a quicker network that we taught to copy the potential, which then refined the lowest. All structures are closed shells, so no path by way of radicals, or of the solid's own electrons and holes, was searched.", "structures_and_vibrations": "B3LYP-D4 in PySCF, in a C-PCM continuum of water with SMD's radii (but at least 2 Å for metals), then converged the lowest candidates, followed each saddle downhill to both its ends by relaxations in short steps, and gave the vibrations, by differences of its forces. Its basis is def2-SVP on H to F, and def2-TZVP on heavier atoms without the main groups' f functions, with diffuse functions on N, chalcogens and halogens. Every structure, vibration and energy here is from DFT or beyond. ", "energies": "Final energies are single points by PySCF, in the def2-TZVPD basis with density fitting, in SMD's continuum of water at 25 °C, with SMD18's radii for Br and I and at least 2 Å for each metal. Elements past Kr have def2's scalar-relativistic core potentials, and there is no other relativity, no spin–orbit coupling and no counterpoise correction. The second continuum is C-PCM, with 1.2 times the van der Waals radii (1.32 Å for H, and at least 2.4 Å for metals) and no surface tensions. The values in a vacuum are on the same structures. There most ions with two or more negative charges don't bind their last electrons, which only the basis holds in. CCSD(T) is a composite estimate of its basis limit in a vacuum, with ωB97M-V's solvation energy added: Hartree–Fock in quadruple zeta, MP2's correlation extrapolated from triple and quadruple zeta (both by PySCF), and Psi4's DLPNO-CCSD(T) less its local MP2 in triple zeta, with its normal cut-offs, but for a tight one on pairs and looser ones on triples. The bases are jun-cc-pV(n+d)Z for H, B to F and Al to Cl, cc-pwCVnZ for the d block, and aug-cc-pwCVnZ less its highest diffuse shell for the heavier p block, with core potentials from Cu on. The d block's outer cores and the heavier p block's d shells are correlated, and other cores are frozen. On 14 small reactions of ours, the local approximation was 0.014 eV (0.6% of their mean size) from canonical CCSD(T) on average, and at most 0.04 eV (3%), and bound every complex a little too weakly.", "charges_and_bond_orders": "Charges, Wiberg's bond orders (both in intrinsic atomic orbitals) and frontier levels are ωB97M-V's in SMD. Atoms are numbered by their lines in that point's own structure, and angles are in degrees.", "free_energies": "A free energy adds to each method's energy the zero-point and thermal terms of a rigid rotor and harmonic oscillator, with Grimme's free-rotor entropy for soft modes, at 1 mol/L. Each state is the lowest arrangement that was found for it, with no symmetry number or entropy of conformers, so values are for one bond. Changes of conformer and of hydrogen bonds, the moves of protons away from an intermediate's centre or within the reactants' and products' complexes, and a metal's uptake of water are all taken to be fast.", "barriers_and_rates": "The barrier is the largest rise in free energy along the path, from the separate reactants, their complex, or any intermediate that is reached before that rise's top. B3LYP-D4, with estimated thermal terms, judges which minima off the path are so reached. But where such a minimum seemed deep enough to raise the barrier, and its way in lay within about 30 kJ/mol of that top, ωB97M-V at 25 °C settles it for all methods. Every method's barrier is along the path that is lowest by ωB97M-V, which needn't be its own lowest. Rates are Eyring's, with no tunnelling or recrossing. The continuum is that of pure water at 25 °C at every temperature, which is a rough stand-in for a hot or concentrated bath, and its own entropy is counted in the energy. Bringing molecules together costs a gas's entropy here, so a barrier from the separate reactants probably grows too fast with temperature, by roughly 15 kJ/mol in 100 K, and these rates give no reliable activation energy."}, "known_errors": "These calculations missed their check against measurements, in every method. On 31 measured rates of molecules in water, ωB97M-V's barriers are 13 kJ/mol (17%) off on average, which is over a hundredfold in rate. It orders 49 of 53 clearly different pairs of molecules' rates rightly, but its differences are about as far off as the measured ones are large. Against 19 etch rates of Si, Ge and their compounds, each taken as one site's barrier, it's 27 kJ/mol (30%) off, and orders only 16 of 21 clear pairs rightly, so it doesn't predict selectivities. Its 22 activation energies are 30 kJ/mol (51%) too low on average. No molecule tested an oxidation, fluoride's attack on Si, or any bond of Si or Ge but Si–O, and nothing tested HfO₂, ZrO₂, a low-k film or any III–V compound but AlN. Water's own path also runs in such a bath, so a barrier above water's doesn't mean that this etchant slows the step. In our own tests, three new searches in place of the one, with an earlier and less thorough way of following them up, moved 102 barriers by 4 kJ/mol (6%) on average, 13 of them by over 10, and by at most 26. Converging and vibrating the structures again in a triple-zeta basis on every atom moved 21 smaller cases' barriers by 1.2 kJ/mol (1.4%) on average, and by at most 4. The forces leave out the grid's response. Adding it, on a finer grid, moved 34 structures' free energies by 0.3 kJ/mol on average (0.4% of a typical barrier), and by at most 3.", "separate_reactants": {"about": "The zero of every level is the cluster alone at 1 mol/L, and the etchant together with its waters at 1 mol/L, each in the continuum.", "cluster": {"centre": "Si2", "centre's_charge": 1.8, "centre's_neighbours": [{"atoms": "Si2–P5", "group": "PH₂, which leaves", "length_ang": 2.216, "bond_order": 1.0, "charge": -0.12}, {"atoms": "Si2–F1", "group": "F", "length_ang": 1.6, "bond_order": 0.64, "charge": -0.58, "hydrogen_bonds_accepted": 0, "angle_from_the_leaving_atom": 112}, {"atoms": "Si2–F3", "group": "F", "length_ang": 1.6, "bond_order": 0.64, "charge": -0.58, "hydrogen_bonds_accepted": 0, "angle_from_the_leaving_atom": 112}, {"atoms": "Si2–F4", "group": "F", "length_ang": 1.6, "bond_order": 0.64, "charge": -0.57, "hydrogen_bonds_accepted": 0, "angle_from_the_leaving_atom": 117}], "highest_filled_eV": -10.393, "lowest_empty_eV": 0.797}, "etchant_with_its_waters": {"molecules": "OH⁻ + 3 H₂O", "highest_filled_eV": -9.85}}, "mechanism": "associative: the centre takes a new group, and the bond breaks afterwards", "lowest_path_found": [{"point": "the reactants' complex", "molecules": "SiH₂PF₃ + OH⁻ + 3 H₂O", "free_energy_at_25_C_kJ_per_mol": {"ωB97M-V": 30.7, "PBE0-D3(BJ)": 31.6, "r²SCAN-D4": 27.6, "LC-ωPBE-D3(BJ)": 32.4, "CCSD(T)": 32.0, "ωB97M-V in C-PCM": 39.1}, "energy_without_thermal_terms_by_ωB97M-V_kJ_per_mol": -20.2, "centre": "Si2", "centre's_charge": 1.78, "centre's_neighbours": [{"atoms": "Si2–P5", "group": "PH₂, which leaves", "length_ang": 2.215, "bond_order": 1.01, "charge": -0.12}, {"atoms": "Si2–F1", "group": "F", "length_ang": 1.6, "bond_order": 0.64, "charge": -0.57, "hydrogen_bonds_accepted": 0, "angle_from_the_leaving_atom": 113}, {"atoms": "Si2–F3", "group": "F", "length_ang": 1.598, "bond_order": 0.65, "charge": -0.57, "hydrogen_bonds_accepted": 0, "angle_from_the_leaving_atom": 117}, {"atoms": "Si2–F4", "group": "F", "length_ang": 1.601, "bond_order": 0.64, "charge": -0.57, "hydrogen_bonds_accepted": 0, "angle_from_the_leaving_atom": 111}]}, {"point": "held point 1", "what": "No lower saddle was found for this part, in which Si2–O6 forms and H13 moves from O6 to O7. In its place this is the structure relaxed with Si2–O6 held apart, from which DFT falls to the bonded side when it's let go.", "force_left_on_that_bond_eV_per_ang": 0.1, "free_energy_at_25_C_kJ_per_mol": {"ωB97M-V": 37.0, "PBE0-D3(BJ)": 38.3, "r²SCAN-D4": 35.2, "LC-ωPBE-D3(BJ)": 39.4, "CCSD(T)": 38.4, "ωB97M-V in C-PCM": 40.3}, "energy_without_thermal_terms_by_ωB97M-V_kJ_per_mol": -18.5, "centre": "Si2", "centre's_charge": 1.78, "centre's_neighbours": [{"atoms": "Si2–P5", "group": "PH₂, which leaves", "length_ang": 2.222, "bond_order": 1.0, "charge": -0.12}, {"atoms": "Si2–F1", "group": "F", "length_ang": 1.603, "bond_order": 0.64, "charge": -0.58, "hydrogen_bonds_accepted": 0, "angle_from_the_leaving_atom": 113}, {"atoms": "Si2–F3", "group": "F", "length_ang": 1.602, "bond_order": 0.64, "charge": -0.57, "hydrogen_bonds_accepted": 0, "angle_from_the_leaving_atom": 116}, {"atoms": "Si2–F4", "group": "F", "length_ang": 1.6, "bond_order": 0.64, "charge": -0.58, "hydrogen_bonds_accepted": 0, "angle_from_the_leaving_atom": 113}, {"atoms": "Si2–O6", "group": "OH₂", "length_ang": 3.367, "bond_order": 0.03, "charge": -0.87, "hydrogen_bonds_accepted": 0, "angle_from_the_leaving_atom": 71}]}, {"point": "intermediate 1", "what": "an adduct", "molecules": "SiH₃POF₃⁻ + 3 H₂O", "free_energy_at_25_C_kJ_per_mol": {"ωB97M-V": -72.3, "PBE0-D3(BJ)": -66.4, "r²SCAN-D4": -70.2, "LC-ωPBE-D3(BJ)": -71.3, "CCSD(T)": -69.0, "ωB97M-V in C-PCM": -80.7}, "energy_without_thermal_terms_by_ωB97M-V_kJ_per_mol": -146.0, "centre": "Si2", "centre's_charge": 1.74, "centre's_neighbours": [{"atoms": "Si2–P5", "group": "PH₂, which leaves", "length_ang": 2.275, "bond_order": 0.86, "charge": -0.25}, {"atoms": "Si2–F1", "group": "F", "length_ang": 1.716, "bond_order": 0.48, "charge": -0.67, "hydrogen_bonds_accepted": 0, "angle_from_the_leaving_atom": 90}, {"atoms": "Si2–F3", "group": "F", "length_ang": 1.655, "bond_order": 0.57, "charge": -0.61, "hydrogen_bonds_accepted": 0, "angle_from_the_leaving_atom": 118}, {"atoms": "Si2–F4", "group": "F", "length_ang": 1.725, "bond_order": 0.48, "charge": -0.67, "hydrogen_bonds_accepted": 0, "angle_from_the_leaving_atom": 90}, {"atoms": "Si2–O7", "group": "OH", "length_ang": 1.669, "bond_order": 0.7, "charge": -0.9, "hydrogen_bonds_accepted": 1, "angle_from_the_leaving_atom": 126}]}, {"point": "saddle 1", "what": "Between the two ends of its descents, Si2–P5 breaks.", "unstable_mode_per_cm": "72i", "that_mode_mostly_changes": ["Si2–P5"], "free_energy_at_25_C_kJ_per_mol": {"ωB97M-V": -16.1, "PBE0-D3(BJ)": -11.4, "r²SCAN-D4": -17.6, "LC-ωPBE-D3(BJ)": -2.6, "CCSD(T)": -16.8, "ωB97M-V in C-PCM": -27.9}, "energy_without_thermal_terms_by_ωB97M-V_kJ_per_mol": -78.6, "centre": "Si2", "centre's_charge": 2.08, "centre's_neighbours": [{"atoms": "Si2–P5", "group": "PH₂, which leaves", "length_ang": 3.473, "bond_order": 0.12, "charge": -0.68}, {"atoms": "Si2–F1", "group": "F", "length_ang": 1.594, "bond_order": 0.64, "charge": -0.58, "hydrogen_bonds_accepted": 0, "angle_from_the_leaving_atom": 71}, {"atoms": "Si2–F3", "group": "F", "length_ang": 1.593, "bond_order": 0.64, "charge": -0.58, "hydrogen_bonds_accepted": 0, "angle_from_the_leaving_atom": 79}, {"atoms": "Si2–F4", "group": "F", "length_ang": 1.607, "bond_order": 0.62, "charge": -0.59, "hydrogen_bonds_accepted": 0, "angle_from_the_leaving_atom": 173}, {"atoms": "Si2–O6", "group": "OH", "length_ang": 1.581, "bond_order": 0.87, "charge": -0.94, "hydrogen_bonds_accepted": 0, "angle_from_the_leaving_atom": 80}]}, {"point": "intermediate 2", "what": "an intermediate with the bond broken and a new group on the centre", "molecules": "SiHOF₃ + H₂P⁻ + 3 H₂O", "free_energy_at_25_C_kJ_per_mol": {"ωB97M-V": -31.2, "PBE0-D3(BJ)": -33.2, "r²SCAN-D4": -39.5, "LC-ωPBE-D3(BJ)": -22.8, "CCSD(T)": -35.9, "ωB97M-V in C-PCM": -40.9}, "energy_without_thermal_terms_by_ωB97M-V_kJ_per_mol": -83.7, "centre": "Si2", "centre's_charge": 2.11, "centre's_neighbours": [{"atoms": "Si2–P5", "group": "PH₂, which leaves", "length_ang": 4.159, "bond_order": 0, "charge": -0.53}, {"atoms": "Si2–F1", "group": "F", "length_ang": 1.595, "bond_order": 0.64, "charge": -0.58, "hydrogen_bonds_accepted": 0, "angle_from_the_leaving_atom": 110}, {"atoms": "Si2–F3", "group": "F", "length_ang": 1.595, "bond_order": 0.64, "charge": -0.58, "hydrogen_bonds_accepted": 0, "angle_from_the_leaving_atom": 141}, {"atoms": "Si2–F4", "group": "F", "length_ang": 1.595, "bond_order": 0.64, "charge": -0.58, "hydrogen_bonds_accepted": 0, "angle_from_the_leaving_atom": 82}, {"atoms": "Si2–O7", "group": "OH", "length_ang": 1.576, "bond_order": 0.91, "charge": -0.96, "hydrogen_bonds_accepted": 0, "angle_from_the_leaving_atom": 36}]}, {"point": "saddle 2", "what": "Between the two ends of its descents, H13 moves from O7 to P5.", "unstable_mode_per_cm": "334i", "that_mode_mostly_changes": ["P5–H13", "O7–H13"], "free_energy_at_25_C_kJ_per_mol": {"ωB97M-V": -37.7, "PBE0-D3(BJ)": -40.0, "r²SCAN-D4": -47.3, "LC-ωPBE-D3(BJ)": -29.8, "CCSD(T)": -41.9, "ωB97M-V in C-PCM": -47.3}, "energy_without_thermal_terms_by_ωB97M-V_kJ_per_mol": -82.2, "note": "By ωB97M-V, with the thermal terms, it lies under a neighbouring minimum, and so is no barrier from that side.", "centre": "Si2", "centre's_charge": 2.1, "centre's_neighbours": [{"atoms": "Si2–P5", "group": "PH₂, which leaves", "length_ang": 4.124, "bond_order": 0, "charge": -0.5}, {"atoms": "Si2–F1", "group": "F", "length_ang": 1.597, "bond_order": 0.64, "charge": -0.58, "hydrogen_bonds_accepted": 0, "angle_from_the_leaving_atom": 79}, {"atoms": "Si2–F3", "group": "F", "length_ang": 1.597, "bond_order": 0.64, "charge": -0.58, "hydrogen_bonds_accepted": 0, "angle_from_the_leaving_atom": 117}, {"atoms": "Si2–F4", "group": "F", "length_ang": 1.597, "bond_order": 0.64, "charge": -0.58, "hydrogen_bonds_accepted": 0, "angle_from_the_leaving_atom": 136}, {"atoms": "Si2–O7", "group": "OH", "length_ang": 1.573, "bond_order": 0.92, "charge": -0.98, "hydrogen_bonds_accepted": 0, "angle_from_the_leaving_atom": 37}], "other_changing_bonds": [{"atoms": "P5–H13", "length_ang": 1.885, "bond_order": 0.39}, {"atoms": "O7–H13", "length_ang": 1.125, "bond_order": 0.5}]}, {"point": "the products' complex", "molecules": "SiH₂O₂F₃⁻ + H₃P + 2 H₂O", "free_energy_at_25_C_kJ_per_mol": {"ωB97M-V": -159.5, "PBE0-D3(BJ)": -137.8, "r²SCAN-D4": -151.2, "LC-ωPBE-D3(BJ)": -151.3, "CCSD(T)": -157.6, "ωB97M-V in C-PCM": -164.4}, "energy_without_thermal_terms_by_ωB97M-V_kJ_per_mol": -225.1, "centre": "Si2", "centre's_charge": 2.0, "centre's_neighbours": [{"atoms": "Si2–P5", "group": "PH₃, which leaves", "length_ang": 4.281, "bond_order": 0, "charge": 0.03}, {"atoms": "Si2–F1", "group": "F", "length_ang": 1.689, "bond_order": 0.51, "charge": -0.66, "hydrogen_bonds_accepted": 0}, {"atoms": "Si2–F3", "group": "F", "length_ang": 1.716, "bond_order": 0.5, "charge": -0.66, "hydrogen_bonds_accepted": 0}, {"atoms": "Si2–F4", "group": "F", "length_ang": 1.644, "bond_order": 0.59, "charge": -0.61, "hydrogen_bonds_accepted": 0}, {"atoms": "Si2–O7", "group": "OH", "length_ang": 1.679, "bond_order": 0.68, "charge": -0.89, "hydrogen_bonds_accepted": 1}, {"atoms": "Si2–O8", "group": "OH", "length_ang": 1.675, "bond_order": 0.69, "charge": -0.89, "hydrogen_bonds_accepted": 1}], "imaginary_modes_counted_as_real_per_cm": ["16i"]}], "barrier": {"at_25_C_kJ_per_mol": {"ωB97M-V": 56.2, "PBE0-D3(BJ)": 55.0, "r²SCAN-D4": 52.7, "LC-ωPBE-D3(BJ)": 68.6, "CCSD(T)": 52.3, "ωB97M-V in C-PCM": 52.8}, "range_over_the_methods_kJ_per_mol": 16.3, "that_range_as_percent_of_ωB97M-V's_barrier": 29, "by_ωB97M-V_it_runs": "from intermediate 1 to saddle 1", "its_parts_by_ωB97M-V_kJ_per_mol": {"energy_in_a_vacuum": 43.0, "the_continuum": 24.5, "zero_point_energy": -10.0, "thermal_enthalpy": 0.2, "minus_T_times_entropy": -1.5}, "the_same_rise_by_the_structures'_B3LYP-D4_kJ_per_mol": 69.2}, "rates": [{"celsius": 25, "barrier_by_ωB97M-V_kJ_per_mol": 56.2, "log10_of_the_rate_per_second_with_1_mol_per_L_of_etchant": {"ωB97M-V": 3.0, "PBE0-D3(BJ)": 3.2, "r²SCAN-D4": 3.6, "LC-ωPBE-D3(BJ)": 0.8, "CCSD(T)": 3.6, "ωB97M-V in C-PCM": 3.5}}, {"celsius": 80, "barrier_by_ωB97M-V_kJ_per_mol": 56.0, "log10_of_the_rate_per_second_with_1_mol_per_L_of_etchant": {"ωB97M-V": 4.6, "PBE0-D3(BJ)": 4.8, "r²SCAN-D4": 5.1, "LC-ωPBE-D3(BJ)": 2.7, "CCSD(T)": 5.2, "ωB97M-V in C-PCM": 5.1}}], "net_reaction": {"about": "That bond's reaction with the neutral reagent, between separate molecules in the continuum with no explicit water, each at 1 mol/L but for water, which is pure. Against eight measured equilibria, ωB97M-V's net reactions are 28 kJ/mol (109%) too favourable for the four in which HF replaces a borate's OH, and 6 (47%) off on average for the rest.", "smiles": "F[Si](F)(F)P + O >> O[Si](F)(F)F + P", "free_energy_at_25_C_kJ_per_mol": {"ωB97M-V": -90.5, "PBE0-D3(BJ)": -78.9, "r²SCAN-D4": -90.5, "LC-ωPBE-D3(BJ)": -83.1, "CCSD(T)": -92.6, "ωB97M-V in C-PCM": -97.1}, "energy_without_thermal_terms_by_ωB97M-V_kJ_per_mol": -75.4}, "other_saddles_or_held_points": {"about": "These are the structures' own B3LYP-D4 energies, with no thermal terms, above the reactants' complex. None is on the paths above.", "list": [{"between": ["intermediate 1", "an adduct"], "is_a_saddle": true, "energy_kJ_per_mol": -83.7, "changing_bonds_ang": ["Si–O 2.91"]}, {"between": ["the products' complex", "an intermediate with the bond broken and a new group on the centre"], "is_a_saddle": true, "energy_kJ_per_mol": -72.2, "changing_bonds_ang": ["P–H 1.88", "O–H 1.14"]}, {"between": ["the products' complex", "intermediate 1"], "is_a_saddle": true, "energy_kJ_per_mol": -36.5, "changing_bonds_ang": ["Si–P 3.23", "O–H 1.02", "O–H 1.54"]}, {"between": ["the products' complex", "an adduct"], "is_a_saddle": true, "energy_kJ_per_mol": -35.5, "changing_bonds_ang": ["Si–P 2.46", "P–H 1.97", "O–H 1.52", "O–H 1.34", "O–H 1.03", "O–H 1.07", "O–H 1.11"]}, {"between": ["intermediate 1", "an adduct"], "is_a_saddle": true, "energy_kJ_per_mol": -35.2, "changing_bonds_ang": ["O–H 1.06", "O–H 1.36", "O–H 1.45", "O–H 1.10"]}, {"between": ["an intermediate with the bond broken and a new group on the centre", "an adduct"], "is_a_saddle": true, "energy_kJ_per_mol": -30.8, "changing_bonds_ang": ["Si–P 3.29"]}, {"between": ["the reactants' complex", "an adduct"], "is_a_saddle": false, "energy_kJ_per_mol": 2.4, "changing_bonds_ang": ["Si–O 3.37"]}]}, "starts_in_the_search": 7213, "series": ["SiF₃ bound to a dopant, in which what changes is the group that leaves", "SiF₃–PH₂ with each etchant"], "structures_ang": {"the separate cluster": ["F 1.103 1.745 0.260", "Si -0.095 0.728 -0.042", "F -0.917 1.374 -1.253", "F -1.064 0.846 1.226", "P 0.653 -1.296 -0.544", "H -0.659 -1.842 -0.463", "H 0.978 -1.555 0.817"], "the reactants' complex": ["F -1.500 1.446 0.582", "Si -0.259 1.271 1.578", "F -0.353 -0.239 2.093", "F -0.624 2.166 2.854", "P 1.665 1.924 0.697", "O -0.072 -1.230 -1.327", "O -0.108 1.204 -2.276", "O 1.713 -2.224 0.302", "O -2.477 -1.445 -0.324", "H 2.351 1.570 1.894", "H 1.873 0.675 0.057", "H -0.057 -1.800 -2.109", "H -0.873 1.626 -1.859", "H -0.098 0.258 -1.899", "H 2.046 -1.479 0.821", "H 1.024 -1.816 -0.327", "H -1.541 -1.358 -0.714", "H -2.708 -0.548 -0.044"], "held point 1": ["F -0.858 3.758 -1.044", "Si -1.076 2.189 -0.796", "F -1.273 2.051 0.788", "F -2.518 1.900 -1.428", "P 0.535 0.939 -1.677", "O -1.748 -1.059 -0.218", "O 0.353 -1.709 1.178", "O 1.957 -2.503 -0.725", "O 0.820 0.482 2.521", "H 1.048 0.606 -0.397", "H 1.383 2.067 -1.856", "H -1.574 -1.379 -1.114", "H -0.931 -1.338 0.323", "H 0.135 -2.446 1.767", "H 1.332 -2.201 0.019", "H 1.604 -2.091 -1.526", "H 0.174 1.113 2.174", "H 0.634 -0.379 2.011"], "intermediate 1": ["F -2.408 0.198 1.654", "Si -2.081 -0.380 0.072", "F -3.608 0.074 -0.377", "F -1.839 -0.998 -1.520", "P -1.793 -2.473 0.915", "O 1.117 1.012 1.692", "O -0.899 0.784 -0.115", "O 2.915 0.800 -0.375", "O 0.866 0.817 -2.210", "H -0.698 -2.873 0.107", "H -1.014 -2.129 2.049", "H 3.465 1.598 -0.391", "H 1.106 0.221 2.252", "H -0.368 0.739 -0.948", "H 1.666 0.800 -1.628", "H 2.347 0.893 0.431", "H 0.320 0.925 1.109", "H 0.905 -0.009 -2.716"], "saddle 1": ["F 1.659 -2.553 1.115", "Si 2.211 -1.969 -0.261", "F 1.684 -2.867 -1.468", "F 3.765 -2.370 -0.180", "P -1.204 -1.369 -0.079", "O 2.189 -0.400 -0.452", "O -2.067 1.082 1.833", "O 0.518 1.255 -1.475", "O -0.454 2.830 0.503", "H -2.115 -2.460 0.069", "H -1.849 -0.879 -1.258", "H -3.009 1.270 1.696", "H -1.885 0.260 1.271", "H 1.455 0.193 -0.839", "H -0.255 0.815 -1.862", "H 0.152 1.839 -0.756", "H 0.256 3.085 1.112", "H -1.051 2.239 1.033"], "intermediate 2": ["F 0.962 -2.918 -2.187", "Si 1.713 -2.887 -0.780", "F 2.704 -4.136 -0.824", "F 0.598 -3.256 0.299", "P 1.330 0.882 0.938", "O -1.365 2.794 0.998", "O 2.482 -1.545 -0.480", "O -3.128 1.295 -0.477", "O -1.114 -0.582 -0.987", "H 2.437 1.763 0.779", "H 1.638 0.533 2.283", "H -1.616 2.909 1.928", "H 2.056 -0.679 0.033", "H -1.864 0.043 -0.863", "H -2.543 1.886 0.061", "H -3.365 1.820 -1.256", "H -0.538 2.238 1.027", "H -0.385 -0.161 -0.493"], "saddle 2": ["F -2.719 1.696 0.127", "Si -2.667 1.331 1.680", "F -1.841 2.516 2.361", "F -4.159 1.533 2.211", "P -0.489 -1.783 0.079", "O 2.190 -1.540 -1.852", "O -2.105 -0.106 1.986", "O 0.694 1.471 0.232", "O 2.902 1.081 -1.446", "H -0.324 -2.931 0.904", "H -1.548 -2.333 -0.696", "H 2.837 -2.179 -1.515", "H -1.506 -0.727 1.265", "H 2.822 1.533 -2.300", "H 0.346 0.561 0.235", "H 2.696 0.132 -1.640", "H 1.389 -1.665 -1.274", "H 1.480 1.413 -0.358"], "the products' complex": ["F 1.540 -2.030 -0.883", "Si 1.089 -1.557 0.674", "F 0.644 -1.109 2.270", "F 1.884 -2.857 1.293", "P -0.915 2.202 1.094", "O 1.117 1.228 -1.894", "O -0.523 -1.732 0.239", "O 1.927 -0.122 0.463", "O -1.279 -0.274 -2.000", "H -1.384 2.657 -0.167", "H -1.434 0.891 0.944", "H -2.040 2.689 1.814", "H -1.140 -1.516 0.954", "H -1.066 -0.821 -1.208", "H 1.483 0.815 -1.084", "H 1.856 0.483 1.217", "H 0.257 0.768 -2.009", "H -2.019 0.285 -1.719"]}, "run_times": ["search by a learned potential (OrbMol-v2) plus a model of solvation, 2 runs (11 to 18 atoms): 298 to 811 s each on 16 vCPUs (AMD EPYC, Intel Xeon).", "convergence of saddles, with the descents to their ends, by B3LYP-D4 in C-PCM water, in PySCF, 10 runs (18 atoms): 228 to 714 s each on 8 vCPUs (AMD EPYC, Intel Xeon).", "relaxation of the lowest candidates by B3LYP-D4 in C-PCM water, in PySCF, 4 runs (18 atoms): 242 to 313 s each on 8 vCPUs (AMD EPYC, Intel Xeon).", "vibrations by B3LYP-D4 in C-PCM water, in PySCF, 7 runs (18 atoms): 185 to 345 s each on 16 vCPUs (AMD EPYC, Intel Xeon).", "def2-TZVPD single points in PySCF, in four functionals in SMD water, and in ωB97M-V also in C-PCM and a vacuum, 17 runs (3 to 18 atoms): 18 to 459 s each on 4 vCPUs (AMD EPYC, Intel Xeon).", "search by a learned potential (OrbMol-v2) plus a model of solvation, 4 runs (3 to 7 atoms): 10 to 93 s each on 4 vCPUs (AMD EPYC).", "relaxation of the lowest candidates by B3LYP-D4 in C-PCM water, in PySCF, 5 runs (3 to 11 atoms): 14 to 108 s each on 4 vCPUs (AMD EPYC).", "vibrations by B3LYP-D4 in C-PCM water, in PySCF, 5 runs (3 to 11 atoms): 7 to 101 s each on 4 vCPUs (AMD EPYC)."]}